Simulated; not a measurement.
{"formula": "CaMoO4", "space_group": "I4_1/a", "property": "relaxed structure and ground state", "method": {"name": "r²SCAN+D4", "program": "dft", "in_general": "The crystal is relaxed with density functional theory in a plane-wave PAW code, using r²SCAN+D4, with spin. That is r²SCAN, a meta-GGA functional, with the D4 correction for dispersion forces. DFT starts from a learned potential's guess (PET-MAD or PET-OMat) where that lies near the starting structure, and from the starting structure too where the guess goes far. A few collinear magnetic orders are tried wherever a moment survives, and the relaxation keeps the starting symmetry unless such an order lowers it. All this is at 0 K, for perfectly ordered crystals, without zero-point energy, spin–orbit coupling or a Hubbard U. D4 adds an attraction between pairs of atoms, whose strength goes by their elements, their numbers of neighbours and their estimated charges, and a term for triples. For many elements the pairs' strength can change abruptly with the number of neighbours, which put steps of up to 40 meV per atom in the energies of their measured crystals as we scaled the cells. Such steps turned up with Be, Na, Mg, K, Ca, Cr, Mn, Fe, Co, Ni, Rb, Sr, Tc, Ru, Pd, In, Sn, Cs, Ba, Eu, Re, Os, Tl and Pb, though seldom with some of them. Smaller ones, of up to about 7 meV per atom, also turned up with some of the other elements, most often Mo and W."}, "notes": ["The dispersion term of r²SCAN+D4 can change abruptly with an atom's number of neighbours. As we scaled measured crystals' cells, this put steps of up to 25 meV per atom in the energies of some with Ca. We didn't check this crystal or its elements' references for such a step. One could make its cell and energy wrong."], "structure": {"origin_choice": 2, "cell": {"a": 5.208, "c": 11.332}, "sites": [["Ca", "4a", 0, 0.25, 0.125], ["Mo", "4b", 0, 0.25, 0.625], ["O", "16f", 0.1519, 0.0072, 0.71]], "relaxed_in": "r²SCAN+D4", "starting_structure": "a measured one from the Crystallography Open Database", "before_relaxation": {"space_group": "I4_1/a", "origin_choice": 2, "cell": {"a": 5.224, "c": 11.428}, "sites": [["Ca", "4a", 0, 0.25, 0.125], ["Mo", "4b", 0, 0.25, 0.625], ["O", "16f", 0.1481, 0.0066, 0.7094]]}}, "values": {"volume_Å3_per_atom": 12.81, "density_g_per_cm3": 4.32, "formation_energy_eV_per_atom": -2.789, "band_gap_eV": 3.8, "least_direct_gap_eV": 3.8, "magnetic_order": "none"}, "measured": ["Measured at 298 K: a = 5.224 Å and c = 11.428 Å (Murai et al., Journal of Mineralogical and Petrological Sciences, 2023; COD 1570754). The relaxed volume is 1.4% smaller. In the measured cell, the relaxed fractional coordinates put every atom within 0.03 Å of its measured place."], "notes_on_the_results": {"notes": ["Relaxed CaMoO₄: space group I4_1/a, 12 atoms in the primitive cell, 12.81 Å³ per atom, 4.32 g/cm³", "Neighbours: Ca has 8 O (4 at 2.43 and 4 at 2.45 Å) [CaO₈ triangular dodecahedron]. Mo has 4 O at 1.78 Å [MoO₄ tetrahedron, angles 107 to 114°]. O has 1 Mo at 1.78 Å and 2 Ca at 2.43 and 2.45 Å. The shortest Ca–Mo distance is 3.68 Å, Ca–Ca 3.85 Å and Mo–Mo 3.85 Å.", "Formation energy: −2.789 eV per atom, from fcc Ca (space group Fm-3m), bcc Mo (space group Im-3m) and O₂ molecules.", "Magnetism: no moments survive from a start with parallel spins.", "Band gap (r²SCAN+D4): 3.80 eV, direct, at Γ."]}, "run_times": {"this_calculation": ["r²SCAN+D4 single point, 2 runs (12 atoms): 13 s (75 k-points, spin-polarised) and 21 s (245 k-points) on 4 vCPUs (Intel Xeon).", "r²SCAN+D4 relaxation (12 atoms, 75 k-points, 4 steps): 14 s on 4 vCPUs (Intel Xeon).", "r²SCAN+D4 single point with band energies, 2 runs (12 atoms, 75 k-points): 4 s (bands at 3 k-points) and 9 s (bands at 80 k-points) on 4 vCPUs (Intel Xeon).", "Together these used 4.1 vCPU-minutes."]}}